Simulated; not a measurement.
{"formula": "Ca2Ni3Sn", "space_group": "R-3m", "property": "orbital make-up of the electronic states", "method": {"name": "r²SCAN, with Löwdin's projections of the states", "program": "our DFT code", "known_error": "In our tests on 61 crystals, our DFT code and VASP agreed within 0.05 eV on a centre and 1 point on a share nine times in ten, but another choice of orbitals often changes a share by 10 to 60% of itself, and typically moves a centre by 0.1 eV, or by 0.3 for an early metal's d and 0.7 for a metal's p."}, "notes": ["Our DFT code projects the states on free atoms' orbitals, made orthogonal by Löwdin's method, and our own script averages over energy, so counts and shares are approximate.", "A shell's centre is the mean energy of the middle 80% of its filled states, over all its element's atoms, and its marks are the means around their 10% and 90% points. Its count includes its share of the bonds, so a formally empty shell has one too.", "Energies are from the Fermi level, and states are counted down to −12 eV, or −17 for Sn 5s and Sn 5p. A shell may have gaps between its marks, so its centre is a mean and needn't be a level. Weight in a distant band can pull a mark far out, and the centre too.", "Densities of states are of both spins, and are converged to about 5%, except beside narrow peaks and in dips. Those at the Fermi level are averaged over about 0.1 eV, so beside a steep edge they take in its tail.", "The rest of the states lies in shells that aren't named, such as most elements' outer s, or in no orbital, as between the atoms. Most metals' empty p shells aren't projected on, so their neighbours' counts and shares take in part of that weight.", "The empty d shell of Ca is projected on for the shares, and not for the counts.", "The d shell of Ca is wide enough to take in part of the neighbours' states, so its weight at the Fermi level can be too high.", "These states are calculated without spin–orbit coupling, which would split Sn 5p."], "structure": {"cell": {"a": 5.401, "c": 12.542}, "sites": [["Ca", "6c", 0, 0, 0.3766], ["Ni", "9d", 0.5, 0, 0.5], ["Sn", "3a", 0, 0, 0]], "relaxed_in": "r²SCAN", "starting_structure": "a calculated one from the Alexandria database"}, "values": {"filled_shells": {"Ni 3d": {"electrons_per_atom": 9.0, "centre_eV": -1.6, "lower_mark_eV": -2.6, "upper_mark_eV": -0.8}, "Sn 5s": {"electrons_per_atom": 1.5, "centre_eV": -8.25, "lower_mark_eV": -9.1, "upper_mark_eV": -3.5}, "Sn 5p": {"electrons_per_atom": 3.6, "centre_eV": -3.31, "lower_mark_eV": -5.2, "upper_mark_eV": -0.9}}, "states_at_the_fermi_level_per_eV_per_atom": 0.57, "mean_states_per_eV_per_atom_in_ranges_from_the_fermi_level": {"−1.5 to 0 eV": 1.53, "−0.3 to 0 eV": 0.52, "0 to 0.3 eV": 0.61, "0 to 1.5 eV": 0.54}, "shares_at_the_fermi_level_percent": {"Ni 3d": 44, "Ca 3d": 20, "Sn 5p": 9, "Sn 5s": 2, "the rest": 24}, "states_at_the_fermi_level_per_eV_per_atom_of_its_element": {"Ca 3d": 0.35, "Ni 3d": 0.51, "Sn 5s": 0.067, "Sn 5p": 0.32}}, "ground_state": {"method": "r²SCAN", "program": "our DFT code", "energy_above_hull_meV_per_atom": 136, "magnetic_order": "none"}, "notes_on_the_results": {"notes": ["Within 1.5 eV of the Fermi level the density of states, per eV and atom and averaged over about 0.1 eV, is highest (2.91) at −1.10 eV. It stays above half of that from −2.33 to −0.73 eV, which reaches beyond those 1.5 eV. Within 1.5 eV of the Fermi level it is lowest (0.43) at the upper end of that range."]}, "run_times": {"this_property": ["Our DFT code, r²SCAN single point with density of states, 2 runs (6 atoms, 8×8×8 k-mesh, 15×15×15 k-mesh for the density of states): 12 s each on 16 vCPUs (AMD EPYC).", "Of these, the runs added for the analysis of the shells (methods run: r²SCAN) used 3.2 vCPU-minutes.", "Of these, the runs added for the analysis of the Fermi level (methods run: r²SCAN) used 3.2 vCPU-minutes.", "A calculation may also rest on runs that weren't added for it."]}}